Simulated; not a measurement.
{"formula": "CdAs2", "space_group": "P4_12_12", "property": "electric field gradients and quadrupole couplings", "method": {"name": "r²SCAN+rVV10", "program": "dft", "known_error": "In our tests on 74 crystals, 83 quadrupole couplings of various elements lay typically 10% from the measured ones, and within 25% four times in five, though small ones can be far off."}, "notes": ["The gradients are for atoms at rest. Vzz is the tensor's principal value of largest size. A coupling is the size of eQVzz/h, for the isotope's tabulated quadrupole moment Q (Stone, IAEA, INDC(NDS)-0833, 2021). A site's number counts its element's sites in the structure's order.", "The remaining notes are on the crystal's structure and ground state.", "The gap in r²SCAN+rVV10 is typically 20 to 30% too narrow, by our tests."], "caution": "The crystal's structure or ground state is in some doubt; see the notes after the results.", "structure": {"cell": {"a": 5.607, "c": 20.621}, "sites": [["Cd", "8b", 0.1271, 0.3559, 0.299], ["As", "8b", 0.0069, 0.0255, 0.1269], ["As", "8b", 0.1844, 0.7104, 0.0605]], "relaxed_in": "r²SCAN+rVV10", "starting_structure": "a guess, made by putting other elements into another crystal's structure, and relaxing or resizing it with learned potentials"}, "values": {"sites": {"Cd": {"Vzz_1e21_V_per_m2": -4.27, "asymmetry": 0.5}, "As1": {"Vzz_1e21_V_per_m2": -21.5, "asymmetry": 0.69, "Vzz_axis": "at 88° to its shortest bond (to As)", "isotope": "75As", "quadrupole_coupling_size_MHz": 162, "highest_NQR_line_MHz": 87.1}, "As2": {"Vzz_1e21_V_per_m2": -19.4, "asymmetry": 0.69, "Vzz_axis": "at 86° to its shortest bond (to As)", "isotope": "75As", "quadrupole_coupling_size_MHz": 146, "highest_NQR_line_MHz": 78.4}}}, "ground_state": {"method": "r²SCAN+rVV10", "program": "dft", "energy_above_hull_meV_per_atom": 22, "magnetic_order": "none"}, "notes_on_the_results": {"notes": ["By Löwdin's projections, As1's p orbital along the axis of Vzz holds 1.61 electrons, and the two across it 1.08 each on average; As2's p orbital along the axis of Vzz holds 1.58 electrons, and the two across it 1.09 each on average. These counts move charge from anions to cations, so they compare only between sites with like neighbours, and to about 0.03 electron. In our tests such counts followed large changes of a gradient, but not always those of about 10%.", "The remaining notes are on the crystal's structure and ground state.", "The crystal lies 22 meV per atom above another structure of this formula, one from the Materials Project in space group I4_122."]}, "run_times": {"this_property": ["r²SCAN+rVV10 single point with electric field gradients (24 atoms, 64 k-points): 26 s on 16 vCPUs (AMD EPYC).", "r²SCAN+rVV10 single point (24 atoms, 64 k-points): 37 s on 16 vCPUs (AMD EPYC).", "Together these used 17 vCPU-minutes."]}}